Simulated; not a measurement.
{"formula": "Y4Mg5Co2", "space_group": "P2/m", "property": "relaxed structure and formation energy", "method": {"name": "r²SCAN", "program": "dft", "known_error": "On magnetic metals in our tests, it missed measured formation enthalpies by 0.08 eV per atom and volumes by 2% on average. Its competing phases and elements may have used any of our builds. Put on one zero, their energies agreed within 0.13 meV per atom in nine of ten, but about one magnetic run in fifty ended in another state."}, "notes": ["A learned potential took the relaxation's first steps, and DFT finished it. No distortion of lower symmetry was looked for, except any that an order of spins or orbitals brings, so the crystal may be unstable against one.", "The hull is built from a list of measured and predicted phases of these elements, in the same method. Most of those were relaxed by a learned potential and then loosely by DFT, which in a few left the potential's cell as it was.", "In our tests the cohesive energies of 22 transition metals missed by 0.4 eV per atom on average, and a compound carries its elements' errors in proportion.", "The states at the Fermi level are averaged over about 0.1 eV.", "A label such as Y1 counts that element's sites, in the structure's order.", "The formation energy is relative to hcp Y (ferromagnetic in r²SCAN, unlike the real metal; the moments lower that metal by about 40 meV per Y atom), hcp Mg and ferromagnetic fcc Co (lower in r²SCAN than its usual form).", "Our list of phases has no other structure of this formula, so none was compared.", "r²SCAN puts the magnetic metals Cr, Fe and Co too low in energy beside many of their compounds, so one that has been made can seem unstable, most of all where that element is among its competing phases. In our tests, the formation energies of CoSb, Co₂P, Zr₂Co, HfCo₂, FeGe, FeSi and Cr₃Si lay about 0.1 to 0.2 eV per atom above measured ones, but those of Pt's alloys with Cr or Fe (CrPt₃, FePt, FePt₃ and Fe₃Pt) lay about as far below.", "r²SCAN can give a metal moments that are too large, or that the real one lacks, and can choose the wrong order."], "structure": {"cell": {"a": 7.912, "b": 3.583, "c": 9.625, "beta": 95.11}, "sites": [["Y", "2m", 0.2879, 0, 0.5579], ["Y", "2m", 0.3337, 0, 0.1679], ["Mg", "1b", 0, 0.5, 0], ["Mg", "2n", 0.0474, 0.5, 0.3258], ["Mg", "2n", 0.3241, 0.5, 0.8586], ["Co", "2n", 0.4385, 0.5, 0.3771]], "relaxed_in": "r²SCAN", "before_relaxation": {"source": "a calculated one from the Alexandria database", "space_group": "P2/m", "cell": {"a": 7.869, "b": 3.594, "c": 9.51, "beta": 94.4}, "sites": [["Y", "2m", 0.2994, 0, 0.5549], ["Y", "2m", 0.3311, 0, 0.1649], ["Mg", "1b", 0, 0.5, 0], ["Mg", "2n", 0.0476, 0.5, 0.3321], ["Mg", "2n", 0.3256, 0.5, 0.8517], ["Co", "2n", 0.4303, 0.5, 0.3641]]}}, "values": {"formation_energy_eV_per_atom": -0.051, "energy_above_hull_meV_per_atom": 66, "cohesive_energy_eV_per_atom": 3.19, "band_gap_eV": 0.0, "states_at_fermi_level_per_eV_per_atom": 0.7, "unenhanced_sommerfeld_coefficient_mJ_per_K2_per_mol_of_atoms": 1.64, "density_g_per_cm3": 3.64, "volume_Å3_per_atom": 24.71, "magnetic_order": "antiferromagnetic", "kind_of_order_is_decided_in_this_method": true, "net_moment_μB_per_formula_unit": 0.0, "dimensions_of_bonding": 3, "is_polar": false, "nearest_neighbours_Å": {"Co–Co": 2.48, "Y–Co": 2.77, "Mg–Mg": 3.01, "Mg–Co": 3.07}, "neighbours": {"Y1": "4 Co (2 at 2.83 and 2 at 2.84 Å), 6 Mg (2 at 3.33, 2 at 3.39 and 2 at 3.47 Å) and 3 Y (2 at 3.58 and 1 at 3.63 Å)", "Y2": "2 Co at 2.77 Å (81° apart), 8 Mg (2 at 3.27, 2 at 3.36 and 4 at 3.47 Å) and 2 Y at 3.58 Å", "Mg1": "6 Mg (2 at 3.01, 2 at 3.13 and 2 at 3.58 Å) and 4 Y at 3.47 Å", "Mg2": "1 Co at 3.09 Å, 5 Mg at 3.13 to 3.58 Å and 6 Y (2 at 3.33, 2 at 3.36 and 2 at 3.47 Å)", "Mg3": "5 Mg at 3.01 to 3.72 Å, 1 Co at 3.07 Å and 6 Y (2 at 3.27, 2 at 3.39 and 2 at 3.47 Å)", "Co": "1 Co at 2.48 Å, 6 Y (2 at 2.77, 2 at 2.83 and 2 at 2.84 Å) and 2 Mg at 3.07 and 3.09 Å"}, "lowest_mixture_of_other_formulas": [{"formula": "YMg2", "space_group": "P6_3/mmc", "share_of_atoms": 0.477, "formation_energy_eV_per_atom": -0.108, "structure_is_from": "the Materials Project"}, {"formula": "YMg", "space_group": "Pm-3m", "share_of_atoms": 0.273, "formation_energy_eV_per_atom": -0.112, "structure_is_from": "the Materials Project"}, {"formula": "Y3Co8", "space_group": "Im-3m", "share_of_atoms": 0.25, "formation_energy_eV_per_atom": -0.14, "structure_is_by_analogy": true}], "energy_above_that_mixture_meV_per_atom": 66}, "notes_on_the_results": {"notes": ["The relaxed crystal is itself among the listed phases, one from Alexandria."]}, "run_times": {"relaxation_and_ground_state": ["The learned potential PET-OMat, first guess at the structure, which DFT may not use (11 atoms): 9 s on 4 vCPUs (AMD EPYC).", "r²SCAN single point, 4 runs (11 atoms): from 14 s (160 k-points, light settings) to 79 s (330 k-points, spin-polarised) on 4 vCPUs, summing to 3.0 min.", "r²SCAN single point, 20 runs (spin-polarised): from 9 s (11 atoms, 192 k-points, light settings) to 73 s (22 atoms, 198 k-points) on 16 vCPUs (AMD EPYC), summing to 8.7 min.", "r²SCAN relaxation (11 atoms, 144 k-points, spin-polarised, 6 steps): 2.5 min on 4 vCPUs (Intel Xeon Platinum 8488C).", "r²SCAN relaxation (22 atoms, 198 k-points, spin-polarised, 4 steps): 94 s on 16 vCPUs (AMD EPYC).", "r²SCAN single point, 2 runs (22 atoms, spin-polarised, light settings): 17 s (80 k-points) and 39 s (100 k-points) on 16 vCPUs (AMD EPYC).", "r²SCAN single point with band energies (22 atoms, 198 k-points, bands at 140 k-points, spin-polarised): 1.7 min on 16 vCPUs (AMD EPYC).", "Together these used 3.8 vCPU-hours."]}}